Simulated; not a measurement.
{"material": "amorphous SiO₂/largely crystalline HfO₂ with an oxide layer of 50% Ce and 50% Sr", "family": "dipole layers between amorphous silica and largely crystalline hafnia", "design": {"dopant": "Sr", "codopant": "Ce", "share": 50}, "added_cations_1e14_per_cm2": {"Ce": 3.63, "Sr": 3.63}, "method": "Learned potentials made this structure. NEP89 quenched the two films, and PET-MAD relaxed them, and then, with every mass set to 25 u, melted the middle of the stack at 5000 K, held it at 3200 K for 4.5 ps, cooled it to 1400 K in 9 ps and then to 100 K, and relaxed it. r²SCAN at 500 eV (PAW, Γ point, dipole correction) then relaxed it for up to 12 steps, towards 0.12 eV/Å. Atoms tagged 0 stayed where the potentials put them, and those tagged 2 moved as one body. The undoped stacks' and crystalline oxides' values were calculated beforehand in the DFT code, with the same PAW files. A threshold shift is the vacuum step of a blank, which is the same stack with a layer of HfO₂, less this stack's.", "check_against_measurements": "This method missed its check: for six elements, differences between mean shifts were 0.32 V off, where 0.25 was allowed and predicting no change gives 0.44. That supports a large change's direction, and not its size. The other quantities are unchecked. No measured shift was compared for Ce. Measured with Sr alone, in other stacks: the most negative of five caps of unknown dose (Kirsch et al., Applied Physics Letters, 2008), whose shifts were 0.25 to 0.6 V in size (Sivasubramani et al., VLSI Symposium 2007).", "limits": "There is no silicon channel, gate metal or fixed charge, and the layer was put at the interface by hand. The potentials have no explicit long-range electrostatics. PET-MAD's energies favour large dipoles more than r²SCAN's do, so it probably exaggerates differences between layers. The slab's free faces can set its gap. The melt's height is fixed by an assumed volume for each oxide, which the added thickness mostly repeats.", "note": "This is one small glass. Its step scatters from glass to glass by 0.6 to 1.2 V, depending on the layer, so only the mean of many is a prediction. A state's shares are as the DFT code divides it among the atoms, and another division would give other shares.", "zero_of_the_shifts": "The blank only adds HfO₂ to HfO₂, which should shift nothing, yet its vacuum step lies 0.26 ± 0.05 V from that of the stack with no layer, for an unknown cause. So the zero of these shifts is unsure by about that much, and those from the blank were mostly more negative than the measured ones.", "threshold_shift_of_all_cells_V": {"mean": -0.709, "standard_error": 0.071, "cells": 123, "mean_from_the_stack_with_no_layer": -0.44}, "r2SCAN": {"vacuum_step_hafnia_less_silica_eV": 0.525, "slab_gap_eV": 1.445, "highest_filled_state_shares": {"O": 0.95, "Si": 0.0, "Hf": 0.05, "Ce": 0.0, "Sr": 0.0}, "lowest_empty_state_shares": {"O": 0.04, "Si": 0.0, "Hf": 0.0, "Ce": 0.96, "Sr": 0.0}, "threshold_shift_V": -2.448, "largest_force_left_eV_per_angstrom": 0.101, "dopants": {"Ce": {"effective_coordination_number": 4.53, "oxygen_bond_angstrom": 2.192, "share_of_its_oxygens_on_Si": 0.39, "share_of_its_oxygens_on_Hf": 0.5}, "Sr": {"effective_coordination_number": 5.27, "oxygen_bond_angstrom": 2.557, "share_of_its_oxygens_on_Si": 0.62, "share_of_its_oxygens_on_Hf": 0.38}}, "Si_O_Si_bridges": 42, "oxygens_on_one_Si": 12, "O_O_bonds": 0}, "structure_from_the_learned_potentials": {"cell_angstrom": [10.5, 10.5, 29.0], "elements": "O O O O O Si O Si O O O O Si O Si O Si O Si O O O O Si O Si Si Si O Si O O O Si O Si Si O Si Si O O Si O O Si O Si O O O O O O O Si Si O O O O Si O O O O O O Si O O Si O O O O Hf O Hf Hf Hf Hf O O O O O O O Hf O O O O O O Hf O Hf Hf O O O O O O Hf O O O O Hf O Hf O O O Hf O Hf O O O O Hf O O O O O Hf Hf Hf O O Hf Hf O O Hf O Hf Hf Hf O O O Ce Sr O Ce O O O Ce O O O O Sr Ce Sr O Sr", "tags": "11101000101010011001111111101001000111111101001000110011101000000100001011211122222121222121112122121111212211212121222222112212221211111211211211111111111111111111", "positions_angstrom": [[3.359, 2.063, 9.64], [2.63, 7.562, 9.732], [4.056, 5.542, 18.399], [7.817, 4.798, 7.972], [8.391, 5.709, 12.424], [1.522, 1.25, 6.221], [5.402, 3.393, 7.715], [4.64, 0.647, 6.352], [3.783, 8.792, 15.619], [2.52, 8.545, 5.401], [4.276, 4.706, 9.772], [1.077, 5.396, 6.702], [4.215, 0.722, 9.341], [9.558, 6.74, 7.933], [8.636, 4.002, 6.816], [9.381, 1.222, 9.386], [4.005, 7.206, 15.933], [3.071, 0.876, 6.107], [10.462, 2.067, 8.575], [6.23, 0.535, 15.925], [2.944, 10.239, 13.435], [7.748, 6.842, 9.962], [5.044, 2.833, 11.599], [1.836, 7.584, 11.204], [7.152, 3.548, 14.753], [1.678, 10.268, 12.489], [5.949, 1.494, 11.532], [1.106, 8.886, 6.118], [6.49, 7.502, 12.169], [4.436, 5.568, 5.72], [0.708, 10.421, 5.658], [9.374, 2.517, 11.929], [4.964, 9.688, 5.719], [10.241, 6.297, 6.514], [1.336, 2.779, 5.616], [9.23, 9.659, 12.85], [4.064, 4.021, 11.278], [7.213, 1.902, 10.62], [2.043, 2.304, 10.595], [8.75, 1.474, 10.879], [1.961, 5.306, 13.636], [4.379, 5.23, 12.273], [2.011, 4.146, 6.248], [0.283, 10.048, 13.354], [1.316, 8.785, 7.745], [4.153, 4.334, 8.2], [0.811, 2.848, 9.732], [5.995, 3.208, 6.191], [0.04, 7.7, 5.736], [4.352, 5.691, 7.341], [1.433, 9.123, 11.347], [0.754, 6.467, 11.326], [7.597, 3.036, 6.085], [9.241, 5.176, 5.846], [3.041, 10.127, 9.363], [3.272, 6.062, 13.218], [7.96, 7.085, 11.677], [9.753, 3.099, 7.557], [9.064, 8.16, 12.246], [5.626, 4.54, 5.326], [3.855, 8.33, 7.64], [4.02, 8.399, 6.01], [4.667, 7.1, 5.274], [5.421, 1.825, 5.587], [1.115, 1.322, 7.766], [5.158, 0.385, 10.592], [2.792, 3.655, 7.601], [5.012, 0.698, 7.937], [2.661, 8.774, 8.662], [3.067, 4.83, 5.206], [6.578, 8.545, 15.08], [8.626, 5.834, 8.902], [7.744, 2.791, 17.925], [5.878, 3.067, 19.676], [2.35, 2.025, 23.793], [2.539, 6.665, 16.421], [4.11, 9.446, 19.665], [4.067, 8.024, 18.191], [7.599, 8.422, 23.366], [2.348, 5.836, 22.27], [0.599, 8.423, 23.368], [0.599, 3.172, 23.368], [7.599, 6.949, 21.978], [9.413, 0.35, 20.052], [0.598, 9.674, 21.783], [9.307, 8.312, 19.725], [0.6, 1.701, 21.978], [5.85, 7.277, 23.792], [0.6, 4.424, 21.785], [5.826, 6.805, 18.485], [9.347, 9.716, 23.739], [5.406, 6.609, 16.488], [2.202, 5.577, 20.148], [7.771, 0.162, 18.082], [9.348, 2.025, 23.792], [0.748, 0.251, 18.071], [4.1, 8.422, 23.369], [7.598, 1.7, 21.978], [7.949, 9.588, 16.209], [5.848, 5.836, 22.27], [5.848, 8.274, 19.962], [2.318, 0.354, 20.166], [7.675, 5.669, 18.121], [7.387, 8.207, 17.938], [2.348, 7.276, 23.794], [9.368, 5.576, 20.102], [5.848, 0.587, 22.267], [9.349, 7.275, 23.793], [5.862, 0.301, 20.03], [5.934, 5.53, 20.136], [4.097, 4.422, 21.787], [0.62, 9.45, 19.675], [7.598, 9.673, 21.782], [2.377, 6.851, 18.567], [4.097, 9.672, 21.784], [3.9, 0.277, 18.123], [2.346, 9.717, 23.742], [2.348, 0.587, 22.268], [0.599, 6.95, 21.979], [9.349, 0.587, 22.267], [5.849, 2.026, 23.792], [5.848, 4.468, 23.744], [9.245, 0.958, 16.213], [2.3, 3.062, 19.959], [7.599, 3.172, 23.368], [4.099, 1.7, 21.979], [0.693, 2.823, 17.898], [4.098, 6.948, 21.982], [7.596, 4.423, 21.785], [2.346, 4.467, 23.745], [7.672, 4.214, 19.568], [9.349, 5.836, 22.269], [7.535, 9.431, 19.682], [0.471, 5.577, 18.023], [9.394, 3.038, 19.775], [2.327, 1.622, 18.56], [4.114, 4.098, 19.685], [9.348, 4.465, 23.741], [2.367, 8.337, 20.021], [9.427, 1.562, 18.262], [5.849, 9.718, 23.741], [0.53, 4.251, 19.619], [9.331, 7.036, 18.169], [4.099, 3.171, 23.369], [9.381, 8.125, 16.343], [6.223, 0.944, 12.985], [2.501, 3.616, 11.443], [5.205, 9.89, 14.359], [6.754, 6.025, 14.483], [0.758, 8.082, 18.131], [10.265, 4.612, 12.041], [9.459, 4.93, 9.959], [4.238, 6.542, 14.398], [8.802, 0.026, 11.56], [8.454, 2.217, 14.46], [1.633, 1.128, 11.576], [3.1, 7.359, 12.216], [8.407, 10.085, 14.153], [10.024, 3.856, 14.135], [5.109, 7.125, 10.376], [5.827, 1.598, 17.984], [1.16, 9.216, 15.98], [3.896, 2.828, 17.947], [1.173, 4.575, 15.851]]}, "structure_after_r2SCAN": {"cell_angstrom": [10.5, 10.5, 29.0], "elements": "O O O O O Si O Si O O O O Si O Si O Si O Si O O O O Si O Si Si Si O Si O O O Si O Si Si O Si Si O O Si O O Si O Si O O O O O O O Si Si O O O O Si O O O O O O Si O O Si O O O O Hf O Hf Hf Hf Hf O O O O O O O Hf O O O O O O Hf O Hf Hf O O O O O O Hf O O O O Hf O Hf O O O Hf O Hf O O O O Hf O O O O O Hf Hf Hf O O Hf Hf O O Hf O Hf Hf Hf O O O Ce Sr O Ce O O O Ce O O O O Sr Ce Sr O Sr", "tags": "11101000101010011001111111101001000111111101001000110011101000000100001011211122222121222121112122121111212211212121222222112212221211111211211211111111111111111111", "positions_angstrom": [[3.348, 2.041, 9.602], [2.596, 7.474, 9.617], [3.972, 5.666, 18.225], [7.817, 4.798, 7.972], [8.191, 5.729, 12.355], [1.522, 1.25, 6.221], [5.402, 3.393, 7.715], [4.64, 0.647, 6.352], [3.735, 8.994, 15.459], [2.52, 8.545, 5.401], [4.236, 4.719, 9.766], [1.077, 5.396, 6.702], [4.237, 0.719, 9.352], [9.558, 6.74, 7.933], [8.636, 4.002, 6.816], [9.448, 1.163, 9.373], [3.921, 7.406, 15.83], [3.071, 0.876, 6.107], [10.462, 2.067, 8.575], [6.274, 0.644, 15.662], [3.078, 10.205, 13.014], [7.738, 6.875, 9.906], [5.166, 2.914, 11.496], [1.749, 7.506, 11.053], [6.911, 3.622, 14.642], [1.69, 10.196, 12.256], [6.042, 1.559, 11.445], [1.106, 8.886, 6.118], [6.459, 7.705, 12.039], [4.436, 5.568, 5.72], [0.708, 10.421, 5.658], [9.39, 2.456, 11.914], [4.964, 9.688, 5.719], [10.241, 6.297, 6.514], [1.336, 2.779, 5.616], [9.294, 9.612, 12.791], [4.083, 4.029, 11.278], [7.291, 1.879, 10.493], [2.029, 2.308, 10.545], [8.799, 1.416, 10.854], [1.926, 5.315, 13.571], [4.367, 5.24, 12.282], [2.011, 4.146, 6.248], [0.384, 9.941, 13.247], [1.316, 8.785, 7.745], [4.153, 4.334, 8.2], [0.826, 2.913, 9.681], [5.995, 3.208, 6.191], [0.04, 7.7, 5.736], [4.352, 5.691, 7.341], [1.346, 9.063, 11.124], [0.668, 6.405, 11.2], [7.597, 3.036, 6.085], [9.241, 5.176, 5.846], [3.121, 10.068, 9.416], [3.217, 6.106, 13.152], [7.905, 7.142, 11.62], [9.753, 3.099, 7.557], [9.094, 8.1, 12.229], [5.626, 4.54, 5.326], [3.855, 8.33, 7.64], [4.02, 8.399, 6.01], [4.667, 7.1, 5.274], [5.421, 1.825, 5.587], [1.115, 1.322, 7.766], [5.199, 0.429, 10.596], [2.792, 3.655, 7.601], [5.012, 0.698, 7.937], [2.661, 8.774, 8.662], [3.067, 4.83, 5.206], [6.542, 8.596, 14.942], [8.626, 5.834, 8.902], [7.682, 2.902, 17.729], [5.802, 3.182, 19.472], [2.276, 2.148, 23.605], [2.431, 6.865, 16.251], [4.029, 9.568, 19.478], [3.983, 8.154, 17.967], [7.525, 8.546, 23.178], [2.274, 5.96, 22.083], [0.525, 8.547, 23.181], [0.525, 3.296, 23.18], [7.526, 7.073, 21.79], [9.345, 0.475, 19.866], [0.524, 9.798, 21.596], [9.218, 8.438, 19.576], [0.526, 1.824, 21.791], [5.776, 7.401, 23.604], [0.526, 4.547, 21.598], [5.753, 6.918, 18.322], [9.273, 9.84, 23.552], [5.309, 6.738, 16.339], [2.128, 5.679, 19.964], [7.696, 0.271, 17.91], [9.274, 2.148, 23.604], [0.676, 0.357, 17.888], [4.026, 8.546, 23.182], [7.524, 1.823, 21.79], [7.899, 9.624, 16.093], [5.774, 5.959, 22.082], [5.751, 8.388, 19.781], [2.253, 0.465, 19.969], [7.587, 5.766, 17.925], [7.318, 8.309, 17.782], [2.275, 7.399, 23.607], [9.293, 5.71, 19.892], [5.774, 0.71, 22.08], [9.275, 7.399, 23.606], [5.784, 0.429, 19.825], [5.86, 5.635, 19.944], [4.023, 4.546, 21.599], [0.543, 9.569, 19.512], [7.524, 9.797, 21.595], [2.296, 6.969, 18.412], [4.023, 9.796, 21.597], [3.841, 0.404, 17.925], [2.272, 9.841, 23.555], [2.274, 0.711, 22.081], [0.525, 7.074, 21.792], [9.275, 0.711, 22.079], [5.775, 2.15, 23.605], [5.774, 4.591, 23.557], [9.174, 1.067, 16.052], [2.225, 3.16, 19.785], [7.525, 3.295, 23.181], [4.025, 1.824, 21.792], [0.618, 2.934, 17.727], [4.024, 7.072, 21.794], [7.523, 4.546, 21.598], [2.272, 4.59, 23.558], [7.588, 4.32, 19.383], [9.275, 5.96, 22.082], [7.447, 9.545, 19.518], [0.416, 5.684, 17.861], [9.316, 3.157, 19.603], [2.258, 1.738, 18.379], [4.031, 4.215, 19.503], [9.274, 4.589, 23.554], [2.307, 8.449, 19.842], [9.349, 1.675, 18.112], [5.775, 9.841, 23.554], [0.464, 4.354, 19.456], [9.262, 7.108, 18.072], [4.025, 3.295, 23.182], [9.322, 8.173, 16.201], [6.382, 1.062, 12.903], [2.558, 3.523, 11.481], [5.206, 9.932, 14.158], [6.668, 6.072, 14.437], [0.657, 8.18, 18.008], [10.108, 4.626, 12.093], [9.385, 4.889, 9.957], [4.15, 6.752, 14.273], [8.854, -0.05, 11.489], [8.174, 2.221, 14.44], [1.504, 1.089, 11.414], [3.013, 7.323, 12.066], [8.489, 10.066, 14.08], [9.827, 3.974, 14.102], [5.076, 7.162, 10.3], [5.752, 1.707, 17.813], [1.057, 9.263, 15.875], [3.815, 2.954, 17.764], [1.075, 4.646, 15.755]]}, "run_times": ["melt and quench of 2 cells with the learned potential PET-MAD, 64 runs (164 atoms): 2,319 to 6,924 s each on 4 vCPUs (AMD EPYC, Intel Xeon).", "r²SCAN relaxation, 128 runs (164 atoms): 512 to 8,379 s each on 16 vCPUs (AMD EPYC, Intel Xeon).", "HSE06 single point, 4 runs (164 atoms): 915 to 1,430 s each on 16 vCPUs (Intel Xeon)."]}